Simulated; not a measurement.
{"formula": "HgTl2S", "space_group": "R3m", "property": "Bader charges", "method": {"name": "r²SCAN+rVV10, with Bader's analysis of the density", "program": "our DFT code", "known_error": "In our tests on over 100 crystals, our DFT code's and VASP's mean charges of an element differed by 0.01 e in the median, and by about 0.3 e at most, in perchlorates, where our DFT code's match a calculation with all the electrons."}, "notes": ["A Bader charge is not an oxidation state: in a salt it's usually smaller, and in an alloy it also counts how the atoms share the space.", "Our own script averages the atoms' charges, and gives any maximum of the density on a bond between two like atoms of a non-metal or metalloid to those atoms.", "Electrons between the atoms, as in an electride, count as an atom's unless the density has a maximum there.", "The values leave out spin–orbit coupling."], "values": {"mean_charges_e": {"Hg": -0.09, "Tl": 0.51, "S": -0.94}, "mean_basin_volumes_Å3": {"Hg": 34.8, "Tl": 28.8, "S": 26.3}}, "structure": {"cell": {"a": 4.064, "c": 24.877}, "sites": [["Hg", "3a", 0, 0, 0], ["Tl", "3a", 0, 0, 0.2346], ["Tl", "3a", 0, 0, 0.4315], ["S", "3a", 0, 0, 0.8329]], "relaxed_in": "r²SCAN+rVV10", "starting_structure": "a calculated one from the Alexandria database"}, "ground_state": {"method": "r²SCAN+rVV10", "program": "our DFT code", "energy_above_hull_meV_per_atom": 46, "magnetic_order": "none"}, "run_times": {"this_property": ["Our DFT code, r²SCAN+rVV10 single point with Bader charges (4 atoms, 2,048 k-points): 22 s on 4 vCPUs (AMD EPYC)."]}}